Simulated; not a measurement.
{"formula": "Mg6NiO8", "space_group": "Fm-3m", "property": "Raman spectrum", "method": {"name": "harmonic modes at Γ, from force constants and Born charges by perturbation theory in r²SCAN+U, and Raman tensors by perturbation theory in r²SCAN, with Placzek's formula for a powder's areas at 532 nm and 300 K, off resonance", "program": "The DFT code, with our own scripts for the modes, their symmetries and their areas", "known_error": "In our tests on 40 insulators, half of 110 measured Raman lines were met within 1.4%, and nine in ten within 7%; the line of largest area was the one that is measured strongest in 8 of 10 crystals (whose spectra we took from memory), and no efficiency was set against a measured one."}, "notes": ["Strongest means of largest area. Widths aren't calculated, and a narrow line may stand taller.", "Only a few kinds of bond are examined in naming a mode's motion, so it may also stretch others.", "The remaining notes are on the crystal's structure and ground state.", "In a compound of low-spin Fe, Co or Ni without moments, the gap in r²SCAN+U can be too wide as well as too narrow."], "caution": "Some of these results are doubtful; see the notes after them.", "structure": {"cell": {"a": 8.327}, "sites": [["Mg", "24d", 0, 0.25, 0.25], ["Ni", "4a", 0, 0, 0], ["O", "8c", 0.25, 0.25, 0.25], ["O", "24e", 0.2275, 0, 0]], "relaxed_in": "r²SCAN+U (U = 2.4 eV on Ni)", "starting_structure": "a calculated one from the Alexandria database"}, "values": {"lines_allowed_by_symmetry": 4, "strongest_line_cm-1": 580, "strongest_line_percent_of_area": 50, "strongest_line_efficiency_1e-9_per_cm_per_sr": 460, "total_efficiency_1e-9_per_cm_per_sr": 910, "lines": [{"frequency_cm-1": 392, "symmetry": "T2g", "area_percent_of_strongest": 26, "kinetic_energy_and_motion": "O 100%"}, {"frequency_cm-1": 478, "symmetry": "Eg", "area_percent_of_strongest": 66, "kinetic_energy_and_motion": "O 100%; stretches Ni–O"}, {"frequency_cm-1": 580, "symmetry": "A1g", "area_percent_of_strongest": 100, "kinetic_energy_and_motion": "O 100%; stretches Ni–O"}, {"frequency_cm-1": 592, "symmetry": "T2g", "area_percent_of_strongest": 8, "kinetic_energy_and_motion": "O 100%"}], "optical_modes_by_where_symmetry_allows_them": {"Raman": "A1g + Eg + 2T2g", "infrared": "6T1u", "neither Raman nor infrared": "A2u + Eu + T1g + 3T2u"}, "mean_electronic_permittivity": 3.66}, "ground_state": {"method": "r²SCAN+U", "program": "dft", "energy_above_hull_meV_per_atom": 0, "magnetic_order": "none"}, "notes_on_the_results": {"notes": ["The line at 478 cm⁻¹ is 66% as strong as the strongest, so the calculation's error could make them change places.", "In the vibration at 580 cm⁻¹, with the largest move of an atom taken as 0.1 Å, the first-order changes of length include +0.10 Å for Ni–O (1.89 Å long).", "For the three strongest lines, the sites with at least 15% of the kinetic energy are: O2 (100%) in the A1g line at 580 cm⁻¹; O2 (100%) in the Eg line at 478 cm⁻¹; O1 (66%) and O2 (34%) in the T2g line at 392 cm⁻¹. An element's sites are numbered in the structure's order.", "With a least direct gap of only 2.16 eV in r²SCAN, the Raman strengths are rough, and in our test a gap of 1.2 eV gave ZnO the wrong strongest line. They grow fast as a gap narrows, so any error in the gap shows in them, and a laser of 2.33 eV that is near the real gap, or above it, gives other strengths, by resonance.", "A separate calculation of its harmonic spectrum, by frozen waves, found no imaginary mode at its own wavevectors."]}, "run_times": {"this_property": ["r²SCAN+U DFPT Γ-point phonons, permittivity and Born charges with their ground state (15 atoms, 5×5×5 k-mesh, 6×6×6 k-mesh for the field's response in a reduced basis): 3.8 min on 16 vCPUs (AMD EPYC).", "r²SCAN DFPT Raman tensors and χ⁽²⁾ with their ground state (15 atoms, 4×4×4 k-mesh, further k-points of its own for the field's response): 27 s on 16 vCPUs (AMD EPYC).", "r²SCAN single point, 2 runs (15 atoms): 6 s (4×4×4 k-mesh) and 8 s (7×7×7 k-mesh) on 4 vCPUs (AMD EPYC).", "r²SCAN single point with band energies, 3 runs (15 atoms, 7×7×7 k-mesh): from 9 s (bands at 17 k-points) to 11 s (bands at 34 k-points) on 4 vCPUs (AMD EPYC), summing to 30 s.", "Together these used 71 vCPU-minutes."]}}